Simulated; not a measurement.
{"step": "SiHCl3* → SiHCl2* + Cl*", "covered_by": "CH2CHCH2*, 7 in the cell, or 6.3 a nm²", "face": "CoSi₂(111)", "about": "Part of a network of reactions for the thermal atomic layer deposition of CoSi2 on itself. The slab was cut from the crystal at rev-vdW-DF2's lattice (a = 5.349 Å), and is 10.7 Å thick, with its lowest 50% of atoms held and Si outermost. In rev-vdW-DF2 it had the lowest surface energy of 18 endings of 9 low-index faces that aren't polar, each in its smallest cell, at chemical potentials midway between those of the film's equilibria with its two neighbouring solids. In rev-vdW-DF2's tests of this slab with Cl, CO and an adatom, a finer k-mesh than the energies' moved an energy of adsorption by up to 0.02 eV (1.6%), a wider cell (where the site was the same) by 0.01 eV (1.2%), and more held layers by 0.09 eV (7.5%), where the percentages are of those energies' mean size.", "method": "Plane-wave PAW DFT in our DFT code. rev-vdW-DF2 made the structures and vibrations, from starts that learned potentials proposed, and r²SCAN+rVV10, optB88-vdW and RPBE are single points on those structures. optB88-vdW is close kin to rev-vdW-DF2, so their agreement shows little. RPBE has no dispersion, so it binds large fragments too weakly, to the slab and to each other. A star marks what is adsorbed. Energies are electronic, with no zero-point energy unless they say so. PET-MAD ran with D3 dispersion. The slab is Co36Si72, with its lowest 54 atoms held, in a cell of 1.12 nm² by 30 Å, with a dipole correction. Its k-mesh is 2×2 shifted for structures and 3×3 shifted for energies, which are extrapolated from a Gaussian smearing of 0.2 eV. Each energy had a search for lower electronic states. rev-vdW-DF2's also tested for a magnet, and the other methods have spin only where it found one. In a bond or a structure the slab's atoms are marked (s) and the layer's (l), and z is from the slab's highest atom under the layer alone. Atoms count as bonded within 1.22 times the sum of their covalent radii plus 0.1 Å, and hollows of different stacking aren't told apart. Wavenumbers are with the slab held still, so by the reduced mass the stretch of a bond to one of its atoms is too low, by up to about half where that atom is much the lighter. The layer is held still too, so the stretch of a heavy atom's bond to one of its light atoms can be several times too low. The layer's copies are spectators, and whatever the equation names is added to them. Every structure has that same count, which stay whole on the slab but are arranged anew, and its energy is taken against the layer alone, as its own search arranged it, which needn't be the lowest way. What is added can squeeze the spectators into the rest of a small cell, which can cost more than on a wide face at this coverage. Only a metal atom that is added, bare or in a complex, may bond to spectators, and not if one of its ligands is their like. Any other bond to one counts as another species, and so as another step. Whether such a layer would form, or last at a process's temperature, isn't tested here. Each reactant and product is at its lowest found, in a cell of its own with the whole layer. But SiHCl3* was sought by landing the free molecule, so a lower form may lie behind a barrier. A path may pass through such a form, and the values still count from the given one.", "the_layer_alone_in_rev-vdW-DF2": {"copies_by_their_bonds": {"C to 1 Si": 5, "C to 1 Co; C to 1 Si (×2)": 2}, "it_rebuilds_the_face": "It moves atoms of the slab by up to about 0.9 Å."}, "search": "The learned potential PET-MAD began 18 scans and 40 guesses with the bonds half made, tried tops in 112 further arrangements of the spectators, and refined the lowest. DFT tried 1 of its lowest paths, and a lower one may exist. Moves between sites, of the spectators too, are taken to be faster than the step.", "known_errors": ["Against 15 barriers of small molecules on Ru, Rh, Ir and NiAl, derived from measurements (three are those of functionals that match molecular beams, one of them RPBE), the mean absolute error was 0.41 eV (46% of the mean size) in rev-vdW-DF2, 0.50 (55%) in r²SCAN+rVV10, 0.35 (39%) in optB88-vdW and 0.16 (18%) in RPBE. On average rev-vdW-DF2 put the 7 from the gas 0.56 eV (77%) too low, the 5 splittings on the surface 0.29 eV (31%) too low and the 3 recombinations 0.28 eV (22%) too high. In rev-vdW-DF2, 29 differences between them of over 0.2 eV (0.87 on average) were 58% off, and 86% had the right sign. So rev-vdW-DF2 missed our pass mark (0.2 eV and 25%, with differences under 50% off and 85% right in sign). RPBE met it. Trends between faces are barely tested. No measured case had a halogen, a precursor or a large ligand, or was on Mo or a silicide.", "That check is of clean faces. Among spectators only two values were checked, water's binding among O on Ru and CO's barrier to burning among O on Rh (with 0.44 of a layer, against the measured 0.5), and the mean absolute error was 0.18 eV (20% of the mean size) in rev-vdW-DF2, 0.33 (37%) in r²SCAN+rVV10, 0.18 (21%) in optB88-vdW and 0.27 (30%) in RPBE. These are too few for a pass.", "A lower arrangement may exist. A fragment that is no step's reactant has seldom had such a start.", "Of 161 random states and tops on covered faces, a search twice as long from another seed found one lower by over 0.1 eV for 29 (18%), by 1.12 eV at most, and only a higher one for 25. It found one for 1 of the 2 that had none.", "In 14 random cases with no spin in the narrower cells, VASP's r²SCAN+rVV10 gave the saddles' heights over their two ends within 0.008 eV of this program's on average (1.0% of their mean size), and 0.04 eV at worst."], "outcome": "The top is a saddle that was converged on DFT's forces, with a negative curvature along its mode. DFT relaxations from its two sides gave the structures before and after it. Those could stop at 0.05 eV/Å, so either may be a shelf and no true minimum.", "top_above_the_reactants_eV": {"covered": {"rev-vdW-DF2": 3.49, "r²SCAN+rVV10": 3.77, "optB88-vdW": 3.48, "RPBE": 4.5, "range": "1.02 eV, 27% of their mean size (0.29 eV without RPBE)"}, "clean": {"rev-vdW-DF2": 1.02, "r²SCAN+rVV10": 1.0, "optB88-vdW": 1.11, "RPBE": 1.32}}, "top_above_the_free_molecule_eV": {"covered": {"rev-vdW-DF2": 3.06, "r²SCAN+rVV10": 3.34, "optB88-vdW": 2.89, "RPBE": 4.7, "range": "1.81 eV, 52% of their mean size (0.45 eV without RPBE)", "signs": "agree"}, "clean": {"rev-vdW-DF2": 0.63, "r²SCAN+rVV10": 0.59, "optB88-vdW": 0.61, "RPBE": 1.54}}, "top_above_the_products_eV": {"covered": {"rev-vdW-DF2": 2.01, "r²SCAN+rVV10": 2.17, "optB88-vdW": 2.18, "RPBE": 2.95, "range": "0.94 eV, 40% of their mean size (0.17 eV without RPBE)"}, "clean": {"rev-vdW-DF2": 1.79, "r²SCAN+rVV10": 1.96, "optB88-vdW": 1.72, "RPBE": 1.68}}, "reaction_energy_eV": {"covered": {"rev-vdW-DF2": 1.48, "r²SCAN+rVV10": 1.61, "optB88-vdW": 1.31, "RPBE": 1.56, "range": "0.30 eV, 20% of their mean size (0.30 eV without RPBE)", "signs": "agree"}, "clean": {"rev-vdW-DF2": -0.77, "r²SCAN+rVV10": -0.96, "optB88-vdW": -0.62, "RPBE": -0.36}}, "rates": {"about": "By transition-state theory, at kT/h over the highest in free energy of the top and the two sides, with no tunnelling, diffusion or count of equivalent paths. Where two fragments meet, a constant is per site, and is to be multiplied by both coverages. The adsorbate's atoms vibrate harmonically on a rigid slab, with imaginary modes and those under 50 cm⁻¹ raised to that, which understates the entropy of what is loosely bound. They leave out the layer's own vibrations and the entropy of its arrangements.", "°C": [200, 300, 400], "forward": {"rev-vdW-DF2_zero_point_change_to_the_top_eV": -0.05, "rev-vdW-DF2_prefactor_over_the_top_at_300_°C_per_s": "1.6e+12", "log10_rate_constant_per_s": {"rev-vdW-DF2": [-24.4, -18.0, -13.5], "r²SCAN+rVV10": [-27.5, -20.5, -15.6], "optB88-vdW": [-24.4, -18.0, -13.5], "RPBE": [-35.2, -26.9, -21.1], "range": [10.8, 8.9, 7.6], "range_without_RPBE": [3.1, 2.5, 2.1]}}, "backward": {"rev-vdW-DF2_zero_point_change_to_the_top_eV": 0.0, "rev-vdW-DF2_prefactor_over_the_top_at_300_°C_per_s": "5.7e+11", "log10_rate_constant_per_s": {"rev-vdW-DF2": [-9.7, -6.0, -3.3], "r²SCAN+rVV10": [-11.4, -7.3, -4.5], "optB88-vdW": [-11.5, -7.4, -4.6], "RPBE": [-19.7, -14.2, -10.3], "range": [10.0, 8.2, 7.0], "range_without_RPBE": [1.8, 1.4, 1.3]}}, "from_the_gas": {"about": "Of an ideal gas that is trapped at every collision, and then either leaves or takes this step, on 15 sites a nm². It assumes a free way to where the path begins, which may be a ready hole in the layer, so the real chance may be orders of magnitude lower.", "collisions_per_site_and_s_at_10_Pa": [6900.0, 6300.0, 5800.0], "log10_chance_per_collision_if_the_way_in_is_free": {"rev-vdW-DF2": [-36.4, -30.6, -26.4], "r²SCAN+rVV10": [-39.4, -33.0, -28.5], "optB88-vdW": [-34.7, -29.1, -25.2], "RPBE": [-53.8, -45.0, -38.7], "range": [19.1, 15.9, 13.5], "range_without_RPBE": [4.7, 3.9, 3.3]}}}, "in_rev-vdW-DF2": {"apart": {"SiHCl3*": "it lies clear of the slab", "Cl*": "Cl to 1 Si", "SiHCl2*": "it lies clear of the slab"}, "along_the_path": {"before": {"eV_against_the_top_on_the_structures_mesh": -3.32, "parting_Cl1–Si2_Å": 2.05, "bonded": "it lies clear of the slab"}, "top": {"eV_against_the_top_on_the_structures_mesh": 0.0, "parting_Cl1–Si2_Å": 2.83, "bonded": "Cl to 1 Co and 1 Si"}, "after": {"eV_against_the_top_on_the_structures_mesh": -0.08, "parting_Cl1–Si2_Å": 3.6, "bonded": "Cl to 1 Co and 1 Si"}}, "at_the_top": {"bonds_to_the_slab_Å": {"Cl1–Co(s)": [2.37], "Cl1–Si(s)": [2.67]}, "own_bonds_Å": {"Si2–H3": 1.5, "Si2–Cl4": 2.1, "Si2–Cl5": 2.08}, "bader_charge_e": -0.52, "bader_charges_e": {"Cl1": -0.52, "Si2": 2.05, "H3": -0.6, "Cl4": -0.73, "Cl5": -0.72}, "work_function_eV": {"the_layer_alone": 4.17, "with_it": 4.71}, "moment_of_the_cell_μB": 0.56, "wavenumbers_cm-1": "119i 33 45 55 71 90 122 174 189 244 427 503 618 722 2069", "to_the_nearest_spectators_Å": ["H3–H(l) 2.63", "Cl1–C(l) 2.79", "Cl1–C(l) 2.83"], "structure_Å": "Cl1 0.00 0.00 1.78; Si2 -1.07 0.48 4.36; H3 -1.52 1.91 4.34; Cl4 -2.85 -0.57 4.77; Cl5 0.14 0.22 6.03; Co(s) 0.62 -0.17 -0.50; Si(s) -1.23 -1.50 -0.06; H(l) -1.45 4.26 3.15; C(l) 0.43 2.76 1.90; C(l) 1.49 -2.25 2.63"}}, "notes": ["SiHCl2* is bound differently on the clean face (Si to 1 Co and 2 Si), so the two faces' values are of unlike states.", "In RPBE the reactant lies above the free molecule at this structure, so barriers and rates from that state mean little there."], "doubts": ["Some of these results are doubtful; see the notes after them."], "notes_on_the_results": {"doubts": ["SiHCl3*, with the layer, moves an atom of the slab by about 0.92 Å, so it doesn't simply lie on the face as that was cut.", "Cl*, with the layer, moves an atom of the slab by about 0.95 Å, so it doesn't simply lie on the face as that was cut.", "SiHCl2*, with the layer, moves an atom of the slab by about 0.92 Å, so it doesn't simply lie on the face as that was cut.", "In rev-vdW-DF2 2 of 6 starts of SiHCl2* didn't stay as they were. The lowest of those bonded to a spectator, or changed or pushed off one, 1.02 eV below the given state, which may be short-lived.", "The top, with the layer, moves an atom of the slab by about 0.86 Å, so it doesn't simply lie on the face as that was cut.", "In rev-vdW-DF2 the minimum just after the top is shallow, and lies about 1.94 eV above the products' own states. The way on from there wasn't followed, so the barrier may be too low.", "Past the top one product has yet to bond to the surface. DFT didn't follow the rest of the way, so the barrier may be too low."]}, "run_times": ["a search for a fragment's layers with the learned potential PET-MAD (196 atoms): 9,457 s on 16 vCPUs (AMD EPYC).", "anneals by molecular dynamics, and relaxations with a learned potential, and not DFT (164 atoms): 122 s on one shared H100.", "relaxations with a learned potential, and not DFT (164 atoms): 2 s on one shared H100.", "rev-vdW-DF2 relaxation of a slab in our DFT code, 5 runs (164 atoms): 166 to 236 s each on 16 vCPUs (AMD EPYC).", "rev-vdW-DF2 single point on a slab in our DFT code, with a search for lower electronic states, 3 runs (164 to 169 atoms): 62 to 1,738 s each on 16 vCPUs (AMD EPYC, Intel Xeon).", "a search for a fragment's poses with the learned potential PET-MAD (113 atoms): 475 s on 16 vCPUs (AMD EPYC).", "a search for a step's saddles with the learned potential PET-MAD, 2 runs (113 to 169 atoms): 1,811 to 4,002 s each on 16 vCPUs (AMD EPYC).", "a search for a fragment's poses among spectators with the learned potential PET-MAD (169 atoms): 1,950 s on 16 vCPUs (AMD EPYC).", "rev-vdW-DF2 search for a saddle and its ends in our DFT code, with the learned potential PET-MAD choosing the steps, 2 runs (169 atoms): 4,108 to 4,558 s each on 16 vCPUs (Intel Xeon).", "r²SCAN+rVV10 single point on a slab in our DFT code, with a search for lower electronic states (164 atoms): 289 s on 16 vCPUs (AMD EPYC).", "optB88-vdW single point on a slab in our DFT code, with a search for lower electronic states (164 atoms): 96 s on 16 vCPUs (AMD EPYC).", "RPBE single point on a slab in our DFT code, with a search for lower electronic states (164 atoms): 72 s on 16 vCPUs (AMD EPYC).", "r²SCAN+rVV10 single point on a slab in our DFT code, with a search for lower electronic states, 2 runs (169 atoms): 345 to 508 s each on 32 vCPUs (AMD EPYC, Intel Xeon).", "optB88-vdW single point on a slab in our DFT code, with a search for lower electronic states, 2 runs (169 atoms): 216 to 222 s each on 32 vCPUs (AMD EPYC).", "RPBE single point on a slab in our DFT code, with a search for lower electronic states, 2 runs (169 atoms): 167 to 476 s each on 32 vCPUs (AMD EPYC, Intel Xeon).", "rev-vdW-DF2 force constants of an adsorbate by finite differences in our DFT code, 2 runs (169 atoms): 1,025 to 1,041 s each on 16 vCPUs (AMD EPYC, Intel Xeon).", "rev-vdW-DF2 single point on a slab in our DFT code, with a search for lower electronic states (169 atoms): 378 s on 32 vCPUs (AMD EPYC)."]}